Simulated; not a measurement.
{"formula": "BaPdGe2", "space_group": "Cmcm", "property": "relaxed structure and formation energy", "method": {"name": "r²SCAN", "program": "dft", "known_error": "On alloys and other crystals with few anions or none in our tests, it missed measured formation enthalpies by 0.05 eV per atom and volumes by 1.5% on average. Its competing phases and elements may have used any of our builds. Put on one zero, their energies agreed within 0.13 meV per atom in nine of ten, but about one magnetic run in fifty ended in another state."}, "notes": ["A learned potential took the relaxation's first steps, and DFT finished it. No distortion of lower symmetry was looked for, except any that an order of spins or orbitals brings, so the crystal may be unstable against one.", "The hull is built from a list of measured and predicted phases of these elements, in the same method. Most of those were relaxed by a learned potential and then loosely by DFT, which in a few left the potential's cell as it was.", "In our tests the cohesive energies of 22 transition metals missed by 0.4 eV per atom on average, and a compound carries its elements' errors in proportion.", "The states at the Fermi level are averaged over about 0.1 eV.", "A label such as Ge1 counts that element's sites, in the structure's order.", "The formation energy is relative to bcc Ba, fcc Pd (ferromagnetic in r²SCAN, unlike the real metal; the moments lower that metal by about 10 meV per Pd atom) and diamond Ge."], "structure": {"cell": {"a": 4.734, "b": 18.334, "c": 4.343}, "sites": [["Ba", "4c", 0, 0.1075, 0.25], ["Pd", "4c", 0, 0.3193, 0.25], ["Ge", "4c", 0, 0.4608, 0.25], ["Ge", "4c", 0, 0.7505, 0.25]], "relaxed_in": "r²SCAN", "before_relaxation": {"source": "a calculated one from the Alexandria database", "space_group": "Cmcm", "cell": {"a": 4.755, "b": 18.381, "c": 4.409}, "sites": [["Ba", "4c", 0, 0.1073, 0.25], ["Pd", "4c", 0, 0.32, 0.25], ["Ge", "4c", 0, 0.4608, 0.25], ["Ge", "4c", 0, 0.7503, 0.25]]}}, "values": {"formation_energy_eV_per_atom": -0.646, "energy_above_hull_meV_per_atom": 39, "cohesive_energy_eV_per_atom": 4.12, "band_gap_eV": 0.0, "states_at_fermi_level_per_eV_per_atom": 0.57, "unenhanced_sommerfeld_coefficient_mJ_per_K2_per_mol_of_atoms": 1.35, "density_g_per_cm3": 6.85, "volume_Å3_per_atom": 23.56, "magnetic_order": "none", "dimensions_of_bonding": 3, "is_polar": false, "nearest_neighbours_Å": {"Pd–Ge": 2.52, "Ba–Ge": 3.39}, "neighbours": {"Ba": "10 Ge at 3.39 to 3.58 Å and 4 Pd at 3.48 Å", "Pd": "5 Ge (2 at 2.52, 1 at 2.59 and 2 at 2.68 Å) and 4 Ba at 3.48 Å", "Ge1": "1 Pd at 2.59 Å, 2 Ge at 2.60 Å and 6 Ba (4 at 3.45 and 2 at 3.58 Å)", "Ge2": "4 Pd (2 at 2.52 and 2 at 2.68 Å), 4 Ge at 3.21 Å and 4 Ba (2 at 3.39 and 2 at 3.53 Å)"}, "lowest_mixture_of_other_formulas": [{"formula": "BaPd2Ge2", "space_group": "Cmcm", "share_of_atoms": 0.625, "formation_energy_eV_per_atom": -0.717, "structure_is_from": "Alexandria"}, {"formula": "BaGe2", "space_group": "Pnma", "share_of_atoms": 0.375, "formation_energy_eV_per_atom": -0.631, "structure_is_from": "the Materials Project"}], "energy_above_that_mixture_meV_per_atom": 39}, "notes_on_the_results": {"notes": ["Another structure of this formula, one from Alexandria in space group Pmmn, lies 20 meV per atom below the crystal. That structure has a formation energy of −0.667 eV per atom and 24.3 Å³ per atom, and is listed with 8 atoms in its primitive cell. On its own mesh of k-points, that structure's gap is zero in r²SCAN.", "No lower state came from starting with parallel or opposed spins."]}, "run_times": {"relaxation_and_ground_state": ["The learned potential PET-MAD, first guess at the structure, which DFT may not use (8 atoms): 13 s on 4 vCPUs (AMD EPYC).", "r²SCAN single point, 8 runs (8 atoms): from 7 s (160 k-points, light settings) to 22 s (160 k-points, spin-polarised, light settings) on 4 vCPUs (Intel Xeon), summing to 1.8 min.", "r²SCAN single point, 4 runs (16 atoms, spin-polarised, light settings): from 7 s to 16 s (both of those: 80 k-points) on 16 vCPUs, summing to 54 s.", "r²SCAN relaxation (8 atoms, 224 k-points, 6 steps): 20 s on 16 vCPUs (Intel Xeon).", "r²SCAN single point with band energies (8 atoms, 280 k-points, bands at 220 k-points): 7 s on 16 vCPUs (AMD EPYC).", "Together these used 30 vCPU-minutes."]}}